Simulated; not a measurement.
{"formula": "CsTaNiS3", "space_group": "P2_1/m", "property": "relaxed structure and formation energy", "method": {"name": "r²SCAN", "program": "dft", "known_error": "On compounds other than oxides and halides in our tests, it missed measured formation enthalpies by 0.06 eV per atom and volumes by 1.6% on average. Its competing phases and elements may have used any of our builds. Put on one zero, their energies agreed within 0.13 meV per atom in nine of ten, but about one magnetic run in fifty ended in another state."}, "notes": ["A learned potential took the relaxation's first steps, and DFT finished it. No distortion of lower symmetry was looked for, except any that an order of spins or orbitals brings, so the crystal may be unstable against one.", "The values with spin–orbit coupling rest on a further run, with no atom moved. All the others leave it out.", "The hull is built from a list of measured and predicted phases of these elements, in the same method. Most of those were relaxed by a learned potential and then loosely by DFT, which in a few left the potential's cell as it was.", "In our tests the cohesive energies of 22 transition metals missed by 0.4 eV per atom on average, and a compound carries its elements' errors in proportion.", "A label such as S1 counts that element's sites, in the structure's order.", "Our list of phases has no other structure of this formula, so none was compared."], "caution": "Some of these results are doubtful; see the notes after them.", "values": {"formation_energy_eV_per_atom": -1.172, "energy_above_hull_meV_per_atom": 15, "cohesive_energy_eV_per_atom": 4.86, "band_gap_eV": 0.0, "states_at_fermi_level_per_eV_per_atom": 0.08, "unenhanced_sommerfeld_coefficient_mJ_per_K2_per_mol_of_atoms": 0.19, "density_g_per_cm3": 5.73, "volume_Å3_per_atom": 22.63, "magnetic_order": "none", "formation_energy_with_spin_orbit_eV_per_atom": -1.169, "band_gap_with_spin_orbit_eV": 0.0, "states_at_fermi_level_with_spin_orbit_per_eV_per_atom": 0.08, "dimensions_of_bonding": 3, "is_polar": false, "nearest_neighbours_Å": {"Ni–S": 2.23, "Ta–S": 2.37, "Cs–S": 3.42}, "neighbours": {"Cs": "8 S (7 at 3.42 to 3.56 and 1 at 4.34 Å), 2 Cs at 3.59 Å and 3 Ni (2 at 4.13 and 1 at 4.20 Å) [4 more S at 5.05 to 5.13 Å]", "Ni": "4 S (1 at 2.23, 2 at 2.26 and 1 at 2.34 Å), 2 Ni at 2.69 Å and 2 Ta at 2.70 Å [NiS₄ tetrahedron, angles 105 to 115°]", "Ta": "6 S at 2.37 to 2.61 Å and 2 Ni at 2.70 Å [TaS₆ octahedron, uneven bonds, angles 79 to 103°]", "S1": "3 Ta (2 at 2.55 and 1 at 2.61 Å) and 2 Cs at 3.42 Å", "S2": "3 Ni (2 at 2.26 and 1 at 2.34 Å), 1 Ta at 2.37 Å and 3 Cs (2 at 3.48 and 1 at 4.34 Å)", "S3": "1 Ni at 2.23 Å, 2 Ta at 2.47 Å and 3 Cs (2 at 3.45 and 1 at 3.56 Å)"}, "shortest_distances_of_other_pairs_Å": {"Ta–Ta": 3.59}, "lowest_mixture_of_other_formulas": [{"formula": "CsTa3S6", "space_group": "P-62m", "share_of_atoms": 0.417, "formation_energy_eV_per_atom": -1.396, "structure_is_from": "our own calculations"}, {"formula": "Cs3TaS4", "space_group": "Pnma", "share_of_atoms": 0.333, "formation_energy_eV_per_atom": -1.547, "structure_is_from": "the Materials Project"}, {"formula": "Ni3S2", "space_group": "R32", "share_of_atoms": 0.208, "formation_energy_eV_per_atom": -0.432, "structure_is_from": "the Materials Project"}, {"formula": "Ni", "share_of_atoms": 0.042}], "energy_above_that_mixture_meV_per_atom": 15}, "structure": {"cell": {"a": 8.907, "b": 3.589, "c": 9.533, "beta": 116.98}, "sites": [["Cs", "2e", 0.0176, 0.25, 0.2652], ["Ni", "2e", 0.522, 0.25, 0.6126], ["Ta", "2e", 0.4709, 0.25, 0.1729], ["S", "2e", 0.3485, 0.25, 0.8672], ["S", "2e", 0.6511, 0.25, 0.447], ["S", "2e", 0.732, 0.25, 0.8565]], "relaxed_in": "r²SCAN", "before_relaxation": {"source": "a guess, made by putting other elements into another crystal's structure, and relaxing or resizing it with learned potentials", "space_group": "P2_1/m", "cell": {"a": 8.98, "b": 3.597, "c": 9.551, "beta": 117.33}, "sites": [["Cs", "2e", 0.021, 0.25, 0.2654], ["Ni", "2e", 0.5175, 0.25, 0.6077], ["Ta", "2e", 0.4735, 0.25, 0.1743], ["S", "2e", 0.3494, 0.25, 0.8675], ["S", "2e", 0.6538, 0.25, 0.4474], ["S", "2e", 0.7268, 0.25, 0.8516]]}}, "notes_on_the_results": {"notes": ["The states at the Fermi level are averaged over about 0.1 eV. Its bands overlap so little that this average may be what gives it most of them, so they and the Sommerfeld coefficient are only rough.", "Through its 4 S, Ni shares edges with 2 Ni and 2 Ta, and corners with 2 Ni (Ni–S–Ni 105°) and 1 Ta. Through its 6 S, Ta shares edges with 2 Ni and 4 Ta, and a corner with 1 Ni. That count leaves out Cs.", "The formation energy is relative to bcc Cs, ferromagnetic fcc Ni, bcc Ta and orthorhombic S₈.", "The relaxed crystal is itself among the listed phases, one built by analogy with a form of KTaNiS₃.", "No lower state came from starting with parallel or opposed spins.", "Any gap is under 0.05 eV, as the valence and conduction bands touch or nearly do. They are at most 0.02 eV apart.", "With spin–orbit coupling any gap is at most 0.02 eV.", "Its bands, in r²SCAN, touch or overlap only slightly, and that functional can close a real gap."]}, "run_times": {"relaxation_and_ground_state": ["The learned potential PET-OMat, first guess at the structure, which DFT may not use (12 atoms): 8 s on 4 vCPUs (AMD EPYC).", "r²SCAN single point, 5 runs (12 atoms): from 13 s (128 k-points, light settings) to 24 s (40 k-points, spin-polarised) on 4 vCPUs (Intel Xeon), summing to 93 s.", "r²SCAN single point, 9 runs: from 7 s (12 atoms, 120 k-points, spin-polarised, light settings) to 38 s (24 atoms, 64 k-points, spin-polarised, light settings) on 16 vCPUs (Intel Xeon), summing to 2.8 min.", "r²SCAN relaxation (12 atoms, 72 k-points, 5 steps): 7 s on 16 vCPUs (Intel Xeon).", "r²SCAN single point with band energies, 4 runs (12 atoms, 168 k-points): from 8 s (bands at 36 k-points) to 17 s (bands at 253 k-points) on 16 vCPUs (Intel Xeon), summing to 53 s.", "r²SCAN single point with density of states (12 atoms, 72 k-points, 576-point k-mesh for the density of states): 22 s on 16 vCPUs (Intel Xeon).", "r²SCAN+SOC single point with density of states (12 atoms, 72 k-points, 576-point k-mesh for the density of states): 4.3 min on 16 vCPUs (Intel Xeon).", "r²SCAN+SOC single point with band energies (12 atoms, 72 k-points, bands at 15 k-points): 27 s on 16 vCPUs (Intel Xeon).", "Together these used 2.5 vCPU-hours."]}}